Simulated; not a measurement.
{"title": "HCl splitting its H–Cl bond, from starts over Zr and N, on bare ZrN(100)", "sort": "an etchant's dissociation", "process": "chemical etching, by neutral molecules or atoms in a vacuum, with no ions, light or solvent", "equation": "the surface + HCl(g) → Cl (on 1 Zr) + H (on 1 N)", "notation": "A star marks an atom that is bound to the rest of the solid, a dot a dangling bond, and (g) one molecule or atom in the gas.", "surface": "bare ZrN(100).", "molecules": ["HCl, hydrogen chloride"], "series": [{"series": "A molecule parts over two of the surface's atoms (the proton's relay: none; the surface: bare ZrN(100); the atoms to which its halves are drawn: Zr and N)", "what_changes": "the etchant", "here": "HCl"}, {"series": "A molecule parts over two of the surface's atoms (the etchant: HCl; the proton's relay: none; the atoms to which its halves are drawn: a cation and N)", "what_changes": "the surface and its site", "here": "bare ZrN(100); Zr and N"}], "method": {"slab": "The slab was cut from the bulk crystal, with 4 atomic layers. The lowest 2 are held at the bulk's places. For this record DFT relaxed all but the 52 held atoms of the slab's 104 (Zr₅₂N₅₂), in a periodic cell of 11.67 by 11.67 Å at 90° (1.36 nm²) that is 25 Å high.", "dft": "Plane-wave PAW DFT, with a cutoff of 510 eV (around which the plane waves fade out), a 3×3 mesh of k-points centred on Γ, Gaussian smearing of 0.2 eV and a dipole correction. Each gas is one molecule in a box, at the same cutoff. Structures were converged on r²SCAN+rVV10's own forces, to 0.03 eV/Å unless a doubt says otherwise, by our optimiser, in which a learned potential only chooses the next point. Each energy is then a single point with a search for lower electronic states, magnetic ones included. The values in rev-vdW-DF2 and RPBE are such single points on r²SCAN+rVV10's structures, and not those methods' own minima or saddles. RPBE has no dispersion term, so can put a state that dispersion binds, as it does a large adsorbed molecule, far too high.", "search": "Paths were searched with the potential PET-MAD (PET-MAD-S 1.6, learned from r²SCAN without spin), with D3(BJ) added. From 4 choices of reacting atoms it relaxed 80 poses with the bonds half made, tried to climb from 4 of them to saddles, and drove the bonds from 10 other starts, and found 10 paths, repeats included. One of the lowest paths was then tried in DFT. A lower path, or another reaction altogether, may exist. Any barrier between the gas and the path's start wasn't searched for in DFT. Beside those counts, a second search from 24 new starts, with another learned potential, offered DFT no further path.", "zero_point_terms": "They are harmonic, from the vibrations of 12 atoms at and around the reacting bonds, with all the others held."}, "known_errors": ["This sort of step hasn't been checked against measurements. Where 17 saddles from the same search were set against experiments, mostly for small molecules on silicon and metals, r²SCAN+rVV10's energy from the gas was off by 0.38 eV on average (70% of their mean size), and too low in 16. In a related check of 14 measured bonds of H, O, Cl and I atoms to metals, r²SCAN+rVV10 overbound by a mean 12% (28% in the four with a halogen), where RPBE erred by 5%.", "In a random 44 steps with a whole barrier, a harder search from another seed moved that by a mean 0.04 eV (3%), and lowered no highest saddle by over 0.05 eV, but in two it found only a barrier 0.3 or 0.5 eV (5 or 48%) higher. Of eight with a partial or stray path, it lowered one by 1.05 eV (75% of those barriers' mean). Of 11 with no barrier, it gave a saddle in one. ", "Energies are electronic ones, extrapolated to no smearing, with no zero-point, thermal or entropy terms and no spin–orbit coupling. They hold for this slab and coverage, and the slab's size wasn't varied for this case."], "doubts": ["Some of these results are doubtful; see the notes after them."], "reacting_bonds": {"mechanism_searched": "The molecule's Cl is drawn towards Zr, but may end elsewhere. Its H is drawn towards N, but may end elsewhere.", "site_and_mechanism": "over two bonded atoms", "bonds_to_break": ["Cl105–H106"], "pairs_that_the_search_drew_together": ["Zr79–Cl105", "N102–H106"]}, "outcome": "No barrier was found along this path. DFT followed it downhill to the reacted state. It starts 0.21 eV below the reactants apart, with the gas's nearest atom 3.0 Å from one of the surface's.", "values": [{"quantity": "barrier from the path's start to its end", "definition": "No saddle was found, in r²SCAN+rVV10. The other methods didn't test that.", "eV": {"r²SCAN+rVV10": 0.0}}, {"quantity": "reaction energy", "definition": "The energy of the path's end less that of the reactants apart. It's negative where the step releases energy. The product is the minimum in which this path ends, and may not be the lowest.", "eV": {"r²SCAN+rVV10": -1.95, "rev-vdW-DF2": -1.68, "RPBE": -1.29}, "agreement": "The slab's 2 methods with dispersion agree on the sign, and span 0.27 eV, or 14% of r²SCAN+rVV10's value. RPBE, without dispersion, has the same sign as r²SCAN+rVV10.", "zero_point_term_to_add_eV": {"r²SCAN+rVV10": 0.12}}], "states": {"about": "All of these are r²SCAN+rVV10's, unless a key names another method. An atom's number is its place in the cell, and a bonded neighbour is any atom within about 1.3 times the sum of the covalent radii, which at a saddle can be a mere contact. Energies count from the surface before the step, with any arriving gas far away. Stiff vibrations are the harmonic ones above 1300 cm⁻¹, of the atoms around the reacting bonds alone. Where a molecule has no bound empty level, its LUMO is a state of its box. A d band's centre is taken from 10 eV below the Fermi level to 5 eV above. The dipole is the whole cell's, and is positive where its positive end is on top.", "in_order": [{"state": "the surface before the step", "is": "a minimum", "bonded_neighbours_Å": {"Zr79": "N66 2.17, N92 2.29, N104 2.29, N102 2.29, N101 2.29", "N102": "Zr89 2.29, Zr80 2.29, Zr81 2.29, Zr79 2.29, Zr54 2.34"}, "bader_charges_e": {"Zr79": 1.99, "N102": -1.93}, "work_function_eV": 2.3, "d_band_centres_from_the_fermi_level_eV": {"Zr79": 0.78}, "dipole_e_Å": 0.32}, {"state": "the arriving gas", "is": "a molecule of HCl", "lengths_Å": {"Cl105–H106": 1.28}, "stiff_vibrations_per_cm": [2972], "bonded_neighbours_Å": {"Cl105": "H106 1.28", "H106": "Cl105 1.28"}, "bader_charges_e": {"Cl105": -0.29, "H106": 0.29}, "homo_lumo_gap_eV": {"r²SCAN+rVV10": 7.77}}, {"state": "the path's start", "is": "no minimum, but the point from which DFT's free relaxation began, as the potential's search placed it", "energy_eV": -0.21, "lengths_Å": {"Cl105–H106": 1.29, "Zr79–Cl105": 4.33, "N102–H106": 3.01}}, {"state": "the path's end", "is": "a minimum", "energy_eV": -1.95, "lengths_Å": {"Cl105–H106": 2.35, "Zr79–Cl105": 2.55, "N102–H106": 1.03}, "stiff_vibrations_per_cm": [3228], "bonded_neighbours_Å": {"Zr79": "N104 2.18, N66 2.29, N101 2.30, N92 2.31, N102 2.45, Cl105 2.55", "N102": "H106 1.03, Zr81 2.36, Zr54 2.39, Zr89 2.39, Zr80 2.40, Zr79 2.45", "Cl105": "Zr79 2.55", "H106": "N102 1.03"}, "bader_charges_e": {"Zr79": 2.15, "N102": -1.8, "Cl105": -0.78, "H106": 0.37, "sum over the atoms from the gas": -0.4}, "work_function_eV": 2.92, "dipole_e_Å": -0.17}]}, "structures": {"about": "Positions in Å of the reacting groups and the atoms that hold them, with the vacuum along +z. The minima and saddles are r²SCAN+rVV10's. The slab is periodic in its plane, so two bonded atoms may be printed a cell apart.", "the path's start": "Zr54 9.43 11.22 10.59; N66 9.87 8.97 10.60; Zr79 9.88 8.97 12.78; Zr80 11.67 11.67 12.78; Zr81 8.98 13.46 12.78; Zr89 7.18 10.77 12.78; N92 12.12 9.42 12.92; N101 7.63 8.52 12.92; N102 9.43 11.22 12.96; N104 10.32 6.73 12.91; Cl105 9.69 9.98 16.99; H106 9.57 10.70 15.92", "the path's end": "Zr54 9.43 11.21 10.59; N66 9.87 8.98 10.65; Zr79 9.89 8.86 12.93; Zr80 11.76 11.69 12.77; Zr81 8.96 13.57 12.77; Zr89 7.08 10.76 12.77; N92 12.13 9.43 12.86; N101 7.62 8.53 12.86; N102 9.42 11.27 12.98; N104 10.33 6.73 12.91; Cl105 9.82 9.24 15.45; H106 9.46 11.06 13.99"}, "notes_on_the_results": {"doubts": ["The program warned of the electronic state or energy of the path's start (density in vacuum)."]}, "run_times": ["search for the step's paths with the learned potential PET-MAD and D3(BJ) (106 atoms): 325 s on 16 vCPUs (AMD EPYC).", "starts for a second search with the learned potential PET-MAD and D3(BJ) (106 atoms): 256 s on 8 vCPUs (AMD EPYC).", "searches for saddles and their ends with a learned potential, and not DFT (106 atoms): 5 s on one shared H100.", "r²SCAN+rVV10 relaxation, with the learned potential PET-MAD choosing the steps (104 atoms): 282 s on 16 vCPUs (Intel Xeon).", "r²SCAN+rVV10 single point, with a search for lower electronic states, 3 runs (104 to 106 atoms): 793 to 1,640 s each on 16 vCPUs (AMD EPYC, Intel Xeon).", "r²SCAN+rVV10 relaxation of a molecule in the DFT code, with the learned potential PET-MAD choosing the steps (2 atoms): 11 s on 8 vCPUs (AMD EPYC).", "r²SCAN+rVV10 single point of a molecule in the DFT code, with a search for lower electronic states (2 atoms): 14 s on 8 vCPUs (AMD EPYC).", "r²SCAN+rVV10 search for saddles and their ends in the DFT code, with the learned potential PET-MAD choosing the steps (106 atoms): 1,059 s on 16 vCPUs (Intel Xeon).", "rev-vdW-DF2 single point of a molecule in the DFT code, with a search for lower electronic states (2 atoms): 8 s on 8 vCPUs (AMD EPYC).", "RPBE single point of a molecule in the DFT code, with a search for lower electronic states (2 atoms): 5 s on 8 vCPUs (AMD EPYC).", "rev-vdW-DF2 single point, with a search for lower electronic states, 2 runs (104 to 106 atoms): 1,020 to 1,105 s each on 16 vCPUs (Intel Xeon).", "RPBE single point, with a search for lower electronic states, 2 runs (104 to 106 atoms): 436 to 1,161 s each on 16 vCPUs (AMD EPYC, Intel Xeon).", "r²SCAN+rVV10 force constants by finite differences in the DFT code, 2 runs (104 to 106 atoms): 2,708 s each on 16 vCPUs (AMD EPYC 9R45, Intel Xeon).", "r²SCAN+rVV10 force constants by finite differences in the DFT code (2 atoms): 21 s on 8 vCPUs (AMD EPYC)."]}